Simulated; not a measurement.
{"formula": "TiNiRhPd", "space_group": "Pmmm", "property": "optical response and colour of a metal", "method": {"name": "r²SCAN", "program": "dft", "known_error": "In our tests on 21 metals, its reflectance near 633 nm missed the measured one by 4 percentage points in the median, but by 19 to 28 in copper, TiN and AuAl₂, and in an earlier test by 38 in VN."}, "notes": ["The spectrum is that of independent particles, without local fields or spin–orbit coupling. The free electrons' damping isn't calculated, but taken as 0.1 eV. The transitions between bands are smeared by 0.1 eV, and their lifetimes, which would smooth peaks and dips, are left out.", "A reflectance is a flat surface's at normal incidence, and the colour is that of its mirror reflection in daylight. They and ε are means over polarisations. The film is free-standing and has that mean ε, and the sunlight is AM1.5G. The sphere is far smaller than the wavelength, and a value for a range is a mean over photon energy. The dip is the lowest clear local minimum from 390 to 750 nm, and its place is only rough.", "These are the figures of the magnetic order that is given, and can change much with that order. The plasma energy and colour can be far off if the moments are false.", "The lowest plasmon is taken as the first energy at which ε₁ rises through zero with an ε₂ under 2, or under 5 if that zero is sharp. The strongest peak of energy loss can lie far higher. Over 8 eV ε₁ often grazes zero, so the plasmon can be many eV wide, and another zero could have counted. Its energy hasn't been tested against measurement.", "The remaining notes are on the crystal's structure and ground state.", "r²SCAN can give a metal moments that are too large, or that the real one lacks, and can choose the wrong order."], "values": {"unscreened_plasma_energy_of_free_electrons_eV": 4.0, "least_unscreened_plasma_energy_over_polarisations_eV": 3.6, "polarisation_of_plasmon_and_onset": "along c", "lowest_plasmon_eV": 9.41, "interband_onset_eV": null, "reflectance_percent": {"450 nm": 67, "550 nm": 68, "633 nm": 66, "650 nm": 66}, "permittivity_at_633_nm": {"ε1": 10, "ε2": 55}, "dip_in_reflectance": {"wavelength_nm": 400, "reflectance_percent": 65}, "interband_ε2": {"0.5 eV": 20, "0.75 eV": 23, "1 eV": 27, "1.25 eV": 31, "1.5 eV": 40, "2 eV": 54, "3 eV": 24, "5 eV": 6.4}, "colour_CIELAB": {"L*": 86, "a*": -1, "b*": 0, "C*": 1}, "sunlight_absorbed_by_an_opaque_piece_percent": 37, "daylight_through_a_10_nm_film_percent": 7, "width_of_hyperbolic_range_eV": 0.0, "absorption_of_a_small_sphere_in_water_um2_per_um3": {"400 to 700 nm": 7.0, "700 to 1350 nm": 2.0}, "mean_interband_ε2_from_800_to_2500_nm": 28}, "structure": {"cell": {"a": 3.649, "b": 3.75, "c": 3.927}, "sites": [["Ti", "1a", 0, 0, 0], ["Ni", "1g", 0, 0.5, 0.5], ["Rh", "1f", 0.5, 0.5, 0], ["Pd", "1d", 0.5, 0, 0.5]], "relaxed_in": "r²SCAN", "starting_structure": "a calculated one from the Alexandria database"}, "ground_state": {"method": "r²SCAN", "program": "dft", "energy_above_hull_meV_per_atom": 26, "magnetic_order": "ferromagnetic"}, "notes_on_the_results": {"notes": ["The free electrons' plasma energy is 4.00 eV (3.6 along a, 4.0 along b and 4.3 along c). The plasmon is given for light polarised along c, where the crystal conducts best. That polarisation's ε₁ first rises through zero at 0.67 eV, but with an ε₂ of 34 that is too damped to count as a plasmon. The lowest zero that is sharp, or has little loss, is the plasmon at 9.41 eV.", "Up to 8 eV, the mean ε₂ of the transitions between bands has a local peak of 55 at 1.9 eV. For light polarised along c, the ε₂ of the transitions between bands is already over 1 at 0.3 eV, the lowest energy that is looked at, so no onset is given. A clear window, in which it stays under 1 just above the plasmon, is looked for only where the plasmon lies under 5 eV.", "At 633 nm, depending on the polarisation, it reflects 68% along a, 66% along b and 65% along c, a contrast of 3 points.", "The absorption of a small sphere of it in water has no strong, clear peak between 0.5 and 5 eV, but rises to 81 μm² per μm³ by 5 eV. The sphere's plasmon needs ε₁ near −3.5 and a small ε₂.", "From 0.51 eV to 0.66 eV, ε₁ is negative for one polarisation and positive for another, and that is the widest of several such stretches. But to count as hyperbolic it has to be larger in size than ε₂ in both, and no such range is 0.05 eV wide. Within that stretch it comes nearest at 0.54 eV, where ε is 5.9 + 23i along a, −2.6 + 28i along b and −9.8 + 42i along c."]}, "run_times": {"this_property": ["r²SCAN single point with independent-particle optics (4 atoms, 4,050 k-points, 2,025-point k-mesh for the optics, 71 bands, k·p interpolation between the k-points, spin-polarised): 69 s on 16 vCPUs (AMD EPYC)."]}}